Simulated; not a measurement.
{"formula": "BaSr2GaO4F", "space_group": "I4/mcm", "property": "vacancy", "of": {"defect": "Ba vacancy", "charge": 0}, "method": {"name": "r²SCAN supercell, relaxed in a fixed cell", "program": "dft", "known_error": "In 25 pure metals the vacancy's energy was 0.3 eV from the measured one on average and up to 1.1 eV off, and five vacancies other than O's in compounds with a gap were 0.2 to 1.1 eV too low; no alloy or metallic compound was checked, and of magnetic compounds only two oxides, whose O vacancies were 0.3 and 0.9 eV too high."}, "notes": ["It is in a supercell of 90 atoms that repeats every 11.4 Å.", "In the compound the chemical potential of Ba is at most its element's, and wherever it is lower, the vacancy costs less by as much.", "Only the neutral defect was calculated, though in a crystal with a gap a charged one may cost less.", "The remaining notes are on the crystal's structure and ground state.", "The gap in r²SCAN is typically 20 to 30% too narrow, by our tests."], "caution": "Some of these results are doubtful; see the notes after them.", "structure": {"cell": {"a": 6.904, "c": 11.427}, "sites": [["Ba", "4a", 0, 0, 0.25], ["Sr", "8h", 0.1676, 0.6676, 0], ["Ga", "4b", 0, 0.5, 0.25], ["O", "16l", 0.1432, 0.6432, 0.3577], ["F", "4c", 0, 0, 0]], "relaxed_in": "r²SCAN", "starting_structure": "a calculated one from the Materials Cloud three-dimensional crystals database, as copied in the data set Massive Atomic Diversity"}, "values": {"formation_energy_with_its_atom_put_in_its_element_eV": 8.91, "element_as": "bcc Ba (space group Im-3m)", "change_of_net_moment_muB": 0.0}, "ground_state": {"method": "r²SCAN", "program": "dft", "energy_above_hull_meV_per_atom": 0, "magnetic_order": "none"}, "notes_on_the_results": {"notes": ["With no atom moved, it would take 10.51 eV in a run without spin, and perhaps far less with spin.", "Relaxing moves the nearest atoms: 2 F by 0.10 Å outwards; 8 O by between 0.38 Å inwards and 0.22 Å outwards. That counts only the distance from the site, and the whole move is up to 0.87 Å. The distances that shorten by 0.4 Å or more, to under 3.6 Å, are 1 O–O from 3.23 to 1.50 Å, 2 O–Sr from 4.09 to 3.48 Å, 2 Ga–O from 3.69 to 2.87 Å and 2 O–O from 3.75 to 3.31 Å.", "The crystal's gap in r²SCAN is 4.78 eV, and the vacancy leaves 2.0 empty states in it, about 3.5 eV above the valence band.", "A learned potential (PET-OMat) gave DFT its first guess, and found no other low minimum by pushing the atoms around this vacancy. Four further starting structures for DFT had a new bond between two of the vacancy's anions. One of those gave the lowest form. Also relaxed: the same site from its first guess, 0.09 eV higher (its largest move is O's 0.19 Å); the same site from a starting structure with bonded anions, 1.42 eV higher (its largest move is O's 1.94 Å and its shortest new contact is O–O at 1.51 Å); the same site from a starting structure with bonded anions, 1.47 eV higher (its largest move is O's 2.26 Å and its shortest new contact is O–O at 1.54 Å)."]}, "run_times": {"this_property": ["The learned potential PET-OMat, relaxations of a supercell with a vacancy (89 atoms, 1 defect position): 83 s on 16 vCPUs (AMD EPYC).", "r²SCAN relaxation in a fixed cell, 8 runs (4 k-points): from 29 s (89 atoms, 4 steps) to 83 s (89 atoms, 13 steps) on 16 vCPUs (AMD EPYC), summing to 7.3 min.", "r²SCAN single point, 12 runs (89 atoms): from 27 s (4 k-points, spin-polarised) to 1.8 min (3×3×3 k-mesh) on 16 vCPUs (AMD EPYC), summing to 8.9 min.", "r²SCAN single point, 3 runs: from 7 s (18 atoms, 20 k-points) to 73 s (89 atoms, 4 k-points) on 4 vCPUs (AMD EPYC), summing to 93 s.", "Together these used 4.8 vCPU-hours.", "Its runs, timed or not, include those on the perfect crystal, but not any shared ones behind its element's energy."]}}